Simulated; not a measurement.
{"formula": "MgF2", "space_group": "Pbcn", "property": "surface energy and band edges", "of": {"face": "(0 1 0)", "termination": "2 F, with Mg at 0.23 Å beneath it as cut"}, "method": {"name": "r²SCAN on a slab, with HSE06 for the band edges that are marked so", "program": "dft", "known_error": "In our tests on ten faces, ionisation energies were on average 0.4 eV off in HSE06 and 0.8 in r²SCAN, and up to 1.1 and 1.7 too low (MgO), and seven faces' affinities 0.3 and 0.4 eV off on average, and up to 0.9 and 1.2; the surface energy is untested."}, "notes": ["The band edges are the crystal's own, and leave out the face's states in the gap.", "The cut breaks 17.3 Mg–F (2.02 Å) bonds per nm², for the two new faces together.", "The slab is bare and stoichiometric. A learned potential (PET-OMat) chose its cut and starting positions, from which r²SCAN relaxed it, with its middle held. A reconstruction may have been missed.", "The remaining notes are on the crystal's structure and ground state.", "The gap of a halide in r²SCAN is typically 25 to 35% too narrow, by our tests."], "caution": "Some of these results are doubtful; see the notes after them.", "structure": {"cell": {"a": 4.582, "b": 5.554, "c": 5.045}, "sites": [["Mg", "4c", 0, 0.1565, 0.25], ["F", "8d", 0.2297, 0.1151, 0.5822]], "relaxed_in": "r²SCAN", "starting_structure": "a calculated one from the Materials Cloud three-dimensional crystals database, as copied in the data set Massive Atomic Diversity", "slab": {"atoms": 36, "thickness_A": 16.7, "surface_cell": {"a": 4.58, "b": 5.04, "gamma": 90.0}}}, "values": {"surface_energy_J_per_m2": 0.89, "ionisation_energy_eV": 9.36, "electron_affinity_eV": 1.09, "ionisation_energy_hse06_eV": 10.47, "electron_affinity_hse06_eV": 0.81, "gap_at_face_eV": 7.51, "filled_surface_states_above_valence_top_eV": 0.35, "empty_surface_states_below_conduction_bottom_eV": 0.41, "tensile_surface_stress_averaged_over_directions_N_per_m": 0.4, "outer_atoms_move_out_from_slab_middle_A": {"F": 0.01}}, "ground_state": {"method": "r²SCAN", "program": "dft", "energy_above_hull_meV_per_atom": 7, "magnetic_order": "none"}, "notes_on_the_results": {"notes": ["The gap is wider than any in our tests, so the band edges may be off by more than in those.", "The remaining notes are on the crystal's structure and ground state.", "The crystal lies 7 meV per atom above another structure of this formula, one from the Materials Project in space group P4_2/mnm."]}, "run_times": {"this_property": ["The learned potential PET-OMat, first guess at the structure, which DFT may not use (12 atoms): 12 s on 4 vCPUs (Intel Xeon).", "The learned potential PET-OMat, screening and relaxations of candidate slabs, 3 runs (at most 128 atoms): from 41 s (1 face) to 6.8 min (14 faces) on 16 vCPUs (AMD EPYC), summing to 8.3 min.", "r²SCAN relaxation in a fixed cell, 2 runs (36 atoms, 12 k-points, cell with vacuum): 25 s (5 steps) and 65 s (4 steps) on 4 vCPUs.", "r²SCAN relaxation in a fixed cell, 6 runs (cell with vacuum): from 7 s (36 atoms, 16 k-points, 4 steps) to 14 s (60 atoms, 12 k-points, 4 steps) on 16 vCPUs (AMD EPYC), summing to 61 s.", "r²SCAN single point, 10 runs: from 3 s (12 atoms, 100 k-points) to 24 s (36 atoms, 12 k-points, cell with vacuum) on 4 vCPUs, summing to 99 s.", "r²SCAN single point, 5 runs (cell with vacuum): from 9 s (36 atoms, 20 k-points) to 13 s (60 atoms, 12 k-points) on 16 vCPUs (AMD EPYC), summing to 54 s.", "r²SCAN single point with band energies, 4 runs (cell with vacuum): from 15 s (48 atoms, 20 k-points, bands at 28 k-points) to 33 s (60 atoms, 12 k-points, bands at 22 k-points) on 16 vCPUs (AMD EPYC), summing to 94 s.", "r²SCAN single point with band energies (12 atoms, 54 k-points, bands at 1 k-point): 3 s on 4 vCPUs (AMD EPYC).", "HSE06 single point with band energies (12 atoms, 54 k-points, bands at 1 k-point): 8 s on 16 vCPUs (AMD EPYC).", "HSE06 single point, 4 runs (cell with vacuum): from 38 s (24 atoms, 9 k-points) to 3.3 min (36 atoms, 6 k-points) on 16 vCPUs (AMD EPYC), summing to 8.1 min.", "Together these used 5.6 vCPU-hours.", "These runs were for 4 cuts of its faces together."]}}